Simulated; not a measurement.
{"formula": "K2Co(SeO4)2·2H2O", "space_group": "P-1", "property": "electric field gradients and quadrupole couplings", "method": {"name": "r²SCAN+U (U = 2.3 eV on Co)", "program": "dft", "known_error": "In our tests on 74 crystals, none a known magnet or with a U, 83 quadrupole couplings lay typically 10% from the measured ones, but small ones can be far off, and in four salts with nearly degenerate d orbitals Fe's Mössbauer splittings were mostly 1.6 to 3 times too large."}, "notes": ["The gradients are for atoms at rest. Vzz is the tensor's principal value of largest size. A coupling is the size of eQVzz/h, for the isotope's tabulated quadrupole moment Q (Stone, IAEA, INDC(NDS)-0833, 2021). A site's number counts its element's sites in the structure's order.", "The gradients are those of the magnetic state, whose order, uneven filling of the orbitals or slight distortion can give a site a gradient or an asymmetry that the structure's symmetry forbids. Where it makes a site's atoms differ, the largest is given. An NQR line leaves out the hyperfine field of that order, which would split it.", "Our tests had no ²H. Where water or a CH₃, NH₃ or NH₄ group turns, a measured coupling is an average, and can be far smaller.", "The remaining notes are on the crystal's structure and ground state.", "In our tests on oxides, the gap in r²SCAN with a U missed measured ones by 0.5 eV on average, and was about as often too wide as too narrow.", "r²SCAN+U can choose the wrong magnetic order, or give one to a crystal that really has none."], "caution": "Some of these results are doubtful; see the notes after them.", "structure": {"cell": {"a": 5.56, "b": 6.56, "c": 7.462, "alpha": 111.35, "beta": 96.77, "gamma": 105.18}, "sites": [["K", "2i", 0.2732, 0.6796, 0.2637], ["Co", "1a", 0, 0, 0], ["H", "2i", 0.1388, 0.9853, 0.6896], ["H", "2i", 0.1484, 0.1508, 0.3884], ["Se", "2i", 0.3673, 0.6957, 0.7748], ["O", "2i", 0.0288, 0.0047, 0.2871], ["O", "2i", 0.1547, 0.7291, 0.9136], ["O", "2i", 0.2661, 0.4263, 0.6128], ["O", "2i", 0.3574, 0.2574, 0.0784], ["O", "2i", 0.4013, 0.8781, 0.6683]], "relaxed_in": "r²SCAN+U (U = 2.3 eV on Co)", "starting_structure": "a measured one from the Crystallography Open Database"}, "values": {"sites": {"K": {"Vzz_1e21_V_per_m2": 1.37, "asymmetry": 0.4, "isotope": "39K", "quadrupole_coupling_size_MHz": 2.0, "highest_NQR_line_MHz": 1.03}, "Co": {"Vzz_1e21_V_per_m2": 9.72, "asymmetry": 0.69, "Vzz_axis": "at 43° to its shortest bond (to O)", "isotope": "59Co", "quadrupole_coupling_size_MHz": 98.7, "highest_NQR_line_MHz": 20.1}, "H1": {"Vzz_1e21_V_per_m2": 3.34, "asymmetry": 0.1, "isotope": "2H", "quadrupole_coupling_size_MHz": 0.231, "highest_NQR_line_MHz": 0.179}, "H2": {"Vzz_1e21_V_per_m2": 3.69, "asymmetry": 0.09, "isotope": "2H", "quadrupole_coupling_size_MHz": 0.255, "highest_NQR_line_MHz": 0.197}, "Se": {"Vzz_1e21_V_per_m2": -2.79, "asymmetry": 0.43}, "O1": {"Vzz_1e21_V_per_m2": -12.4, "asymmetry": 0.81, "isotope": "17O", "quadrupole_coupling_size_MHz": 7.68, "highest_NQR_line_MHz": 2.09}, "O2": {"Vzz_1e21_V_per_m2": 17.0, "asymmetry": 0.15, "isotope": "17O", "quadrupole_coupling_size_MHz": 10.6, "highest_NQR_line_MHz": 3.15}, "O3": {"Vzz_1e21_V_per_m2": 17.7, "asymmetry": 0.01, "isotope": "17O", "quadrupole_coupling_size_MHz": 11.0, "highest_NQR_line_MHz": 3.29}, "O4": {"Vzz_1e21_V_per_m2": 17.2, "asymmetry": 0.15, "isotope": "17O", "quadrupole_coupling_size_MHz": 10.7, "highest_NQR_line_MHz": 3.19}, "O5": {"Vzz_1e21_V_per_m2": 17.5, "asymmetry": 0.09, "isotope": "17O", "quadrupole_coupling_size_MHz": 10.8, "highest_NQR_line_MHz": 3.24}}}, "ground_state": {"method": "r²SCAN+U", "program": "dft", "energy_above_hull_meV_per_atom": 0, "magnetic_order": "antiferromagnetic"}, "notes_on_the_results": {"notes": ["By Löwdin's projections, Co's d orbitals hold 7.20 electrons, and dxy + dx²−y² − (dxz + dyz)/2 − dz² is +0.38, with z along the axis of Vzz. These counts move charge from anions to cations, so they compare only between sites with like neighbours, and to about 0.03 electron. A positive imbalance makes Vzz more positive, but uneven p orbitals, which aren't counted, often outweigh it.", "Where the asymmetry is near 1, Vzz's sign and axis say little.", "The remaining notes are on the crystal's structure and ground state.", "The electrons with a U may settle in several states, and this is the lowest that a search found in this cell."]}, "run_times": {"this_property": ["r²SCAN+U single point with electric field gradients (38 atoms, 100 k-points, spin-polarised): 73 s on 16 vCPUs (AMD EPYC).", "r²SCAN+U single point (38 atoms, 100 k-points, spin-polarised): 75 s on 16 vCPUs (AMD EPYC).", "Together these used 39 vCPU-minutes."]}}